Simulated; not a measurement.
{"formula": "PdPt4Cu4", "space_group": "I4/mmm", "property": "Bader charges", "method": {"name": "r²SCAN, with Bader's analysis of the density", "program": "our DFT code", "known_error": "In our tests on over 100 crystals, our DFT code's and VASP's mean charges of an element differed by 0.01 e in the median, and by about 0.3 e at most, in perchlorates, where our DFT code's match a calculation with all the electrons."}, "notes": ["A Bader charge is not an oxidation state: in a salt it's usually smaller, and in an alloy it also counts how the atoms share the space.", "Our own script averages the atoms' charges, and gives any maximum of the density on a bond between two like atoms of a non-metal or metalloid to those atoms.", "Electrons between the atoms, as in an electride, count as an atom's unless the density has a maximum there.", "The values leave out spin–orbit coupling."], "values": {"mean_charges_e": {"Pd": 0.0, "Pt": -0.32, "Cu": 0.31}, "mean_basin_volumes_Å3": {"Pd": 14.1, "Pt": 16.5, "Cu": 10.8}}, "structure": {"cell": {"a": 8.001, "c": 3.862}, "sites": [["Pd", "2a", 0, 0, 0], ["Pt", "8h", 0.3299, 0.3299, 0], ["Cu", "8i", 0.3402, 0, 0]], "relaxed_in": "r²SCAN", "starting_structure": "a calculated one from the Alexandria database"}, "ground_state": {"method": "r²SCAN", "program": "our DFT code", "energy_above_hull_meV_per_atom": 54, "magnetic_order": "none"}, "run_times": {"this_property": ["Our DFT code, r²SCAN single point with Bader charges (9 atoms, 1,029 k-points): 33 s on 4 vCPUs (AMD EPYC)."]}}